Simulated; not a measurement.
{"formula": "ZrIr4Zn2Ga", "space_group": "P4/mmm", "property": "relaxed structure and formation energy", "method": {"name": "r²SCAN", "program": "our DFT code", "known_error": "On alloys and other crystals with few anions or none in our tests, it missed measured formation enthalpies by 0.05 eV per atom and volumes by 1.5% on average. Its competing phases and elements may have used any of our builds. Put on one zero, their energies agreed within 0.13 meV per atom in nine of ten, but about one magnetic run in fifty ended in another state."}, "notes": ["A learned potential took the relaxation's first steps, and DFT finished it. No distortion of lower symmetry was looked for, except any that an order of spins or orbitals brings, so the crystal may be unstable against one.", "The values with spin–orbit coupling rest on a further run, with no atom moved. All the others leave it out. In our tests on six compounds, our DFT code and VASP differed by 0.01 eV per atom on average in the coupling's effect on the formation energy.", "The hull is built from a list of measured and predicted phases of these elements, in the same method. Most of those were relaxed by a learned potential and then loosely by DFT, which in a few left the potential's cell as it was.", "In our tests the cohesive energies of 22 transition metals missed by 0.4 eV per atom on average, and a compound carries its elements' errors in proportion.", "The states at the Fermi level are averaged over about 0.1 eV.", "A label such as Zn1 counts that element's sites, in the structure's order.", "Our list of phases has no other structure of this formula, so none was compared."], "structure": {"cell": {"a": 4.315, "c": 6.273}, "sites": [["Zr", "1a", 0, 0, 0], ["Ir", "4i", 0, 0.5, 0.2655], ["Zn", "1b", 0, 0, 0.5], ["Zn", "1c", 0.5, 0.5, 0], ["Ga", "1d", 0.5, 0.5, 0.5]], "relaxed_in": "r²SCAN", "before_relaxation": {"source": "a calculated one from the Open Quantum Materials Database", "space_group": "P4/mmm", "cell": {"a": 4.356, "c": 6.318}, "sites": [["Zr", "1a", 0, 0, 0], ["Ir", "4i", 0, 0.5, 0.2654], ["Zn", "1b", 0, 0, 0.5], ["Zn", "1c", 0.5, 0.5, 0], ["Ga", "1d", 0.5, 0.5, 0.5]]}}, "values": {"formation_energy_eV_per_atom": -0.592, "energy_above_hull_meV_per_atom": 10, "cohesive_energy_eV_per_atom": 5.59, "band_gap_eV": 0.0, "states_at_fermi_level_per_eV_per_atom": 0.18, "unenhanced_sommerfeld_coefficient_mJ_per_K2_per_mol_of_atoms": 0.42, "density_g_per_cm3": 15.08, "volume_Å3_per_atom": 14.6, "magnetic_order": "none", "formation_energy_with_spin_orbit_eV_per_atom": -0.566, "band_gap_with_spin_orbit_eV": 0.0, "states_at_fermi_level_with_spin_orbit_per_eV_per_atom": 0.19, "dimensions_of_bonding": 3, "is_polar": false, "nearest_neighbours_Å": {"Ir–Ga": 2.61, "Ir–Zn": 2.61, "Zr–Ir": 2.73}, "neighbours": {"Zr": "8 Ir at 2.73 Å and 6 Zn (4 at 3.05 and 2 at 3.14 Å)", "Ir": "4 Zn (2 at 2.61 and 2 at 2.73 Å), 2 Ga at 2.61 Å, 2 Zr at 2.73 Å and 5 Ir (1 at 2.94 and 4 at 3.05 Å)", "Zn1": "8 Ir at 2.61 Å, 4 Ga at 3.05 Å and 2 Zr at 3.14 Å", "Zn2": "8 Ir at 2.73 Å, 4 Zr at 3.05 Å and 2 Ga at 3.14 Å", "Ga": "8 Ir at 2.61 Å and 6 Zn (4 at 3.05 and 2 at 3.14 Å)"}, "lowest_mixture_of_other_formulas": [{"formula": "Zr2Ir5Ga", "space_group": "Pbam", "share_of_atoms": 0.5, "formation_energy_eV_per_atom": -0.852, "structure_is_by_analogy": true}, {"formula": "Ir4Zn9", "space_group": "I4/mmm", "share_of_atoms": 0.299, "formation_energy_eV_per_atom": -0.305, "structure_is_from": "our own calculations"}, {"formula": "Ir2ZnGa", "space_group": "Fm-3m", "share_of_atoms": 0.161, "formation_energy_eV_per_atom": -0.406, "structure_is_from": "the Materials Project"}, {"formula": "Ir6ZnGa9", "space_group": "P1", "share_of_atoms": 0.04, "formation_energy_eV_per_atom": -0.505, "structure_is_from": "our own calculations"}], "energy_above_that_mixture_meV_per_atom": 10}, "notes_on_the_results": {"notes": ["The formation energy is relative to ω-Zr (lower in r²SCAN than its usual form), fcc Ir, hcp Zn and α-Ga.", "No lower state came from starting with parallel spins."]}, "run_times": {"relaxation_and_ground_state": ["The learned potential PET-MAD, first guess at the structure, which DFT may not use (8 atoms): 13 s on 4 vCPUs (AMD EPYC).", "Our DFT code, r²SCAN single point, 5 runs (8 atoms): from 8 s (256 k-points, light settings) to 14 s (720 k-points) on 4 vCPUs (AMD EPYC), summing to 53 s.", "Our DFT code, r²SCAN relaxation (8 atoms, 288 k-points, 5 steps): 17 s on 4 vCPUs (AMD EPYC).", "Our DFT code, r²SCAN single point with band energies (8 atoms, 392 k-points, bands at 186 k-points): 19 s on 4 vCPUs (AMD EPYC).", "Our DFT code, r²SCAN single point with density of states (8 atoms, 245 k-points, 1,960-point k-mesh for the density of states): 14 s on 4 vCPUs (AMD EPYC).", "Our DFT code, r²SCAN+SOC single point with density of states (8 atoms, 245 k-points, 1,960-point k-mesh for the density of states): 27 s on 16 vCPUs (AMD EPYC).", "Together these used 15 vCPU-minutes."]}}